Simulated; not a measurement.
{"formula": "Cu2ZnAlS4", "space_group": "I-42m", "property": "relaxed structure and formation energy", "method": {"name": "r²SCAN", "program": "dft", "known_error": "On compounds other than oxides and halides in our tests, it missed measured formation enthalpies by 0.06 eV per atom and volumes by 1.6% on average. Its competing phases and elements may have used one too. Put on one zero, their energies agreed within 0.13 meV per atom in nine of ten, but about one magnetic run in fifty ended in another state."}, "notes": ["A learned potential took the relaxation's first steps, and DFT finished it. No distortion of lower symmetry was looked for, except any that an order of spins or orbitals brings, so the crystal may be unstable against one.", "The hull is built from a list of measured and predicted phases of these elements, in the same method. Most of those were relaxed by a learned potential and then loosely by DFT, which in a few left the potential's cell as it was.", "In our tests the cohesive energies of 22 transition metals missed by 0.4 eV per atom on average, and a compound carries its elements' errors in proportion.", "The states at the Fermi level are averaged over about 0.1 eV.", "Our list of phases has no other structure of this formula, so none was compared."], "caution": "Some of these results are doubtful; see the notes after them.", "values": {"formation_energy_eV_per_atom": -0.791, "energy_above_hull_meV_per_atom": 17, "cohesive_energy_eV_per_atom": 3.87, "band_gap_eV": 0.0, "states_at_fermi_level_per_eV_per_atom": 0.52, "unenhanced_sommerfeld_coefficient_mJ_per_K2_per_mol_of_atoms": 1.23, "density_g_per_cm3": 3.91, "volume_Å3_per_atom": 18.48, "magnetic_order": "antiferromagnetic", "kind_of_order_is_decided_in_this_method": false, "net_moment_μB_per_formula_unit": 0.0, "dimensions_of_bonding": 3, "is_polar": false, "nearest_neighbours_Å": {"Al–S": 2.27, "Cu–S": 2.28, "Zn–S": 2.33}, "neighbours": {"Cu": "4 S at 2.28 Å [CuS₄ tetrahedron]", "Zn": "4 S at 2.33 Å [ZnS₄ tetrahedron]", "Al": "4 S at 2.27 Å [AlS₄ tetrahedron]", "S": "1 Al at 2.27 Å, 2 Cu at 2.28 Å and 1 Zn at 2.33 Å"}, "shortest_distances_of_other_pairs_Å": {"Cu–Cu": 3.71, "Zn–Al": 3.71, "Cu–Zn": 3.76, "Cu–Al": 3.76}, "lowest_mixture_of_other_formulas": [{"formula": "Cu3AlS4", "space_group": "Amm2", "share_of_atoms": 0.5, "formation_energy_eV_per_atom": -0.639, "structure_is_from": "our own calculations"}, {"formula": "ZnS", "space_group": "F-43m", "share_of_atoms": 0.25, "formation_energy_eV_per_atom": -0.982, "structure_is_from": "the Materials Project"}, {"formula": "CuAlS2", "space_group": "I-42d", "share_of_atoms": 0.25, "formation_energy_eV_per_atom": -0.971, "structure_is_from": "the Materials Project"}], "energy_above_that_mixture_meV_per_atom": 17}, "structure": {"cell": {"a": 5.24, "c": 10.766}, "sites": [["Cu", "4d", 0, 0.5, 0.25], ["Zn", "2a", 0, 0, 0], ["Al", "2b", 0, 0, 0.5], ["S", "8i", 0.2449, 0.2449, 0.3741]], "relaxed_in": "r²SCAN", "before_relaxation": {"source": "a calculated one from the Alexandria database", "space_group": "I-42m", "cell": {"a": 5.291, "c": 10.82}, "sites": [["Cu", "4d", 0, 0.5, 0.25], ["Zn", "2a", 0, 0, 0], ["Al", "2b", 0, 0, 0.5], ["S", "8i", 0.2442, 0.2442, 0.3737]]}}, "notes_on_the_results": {"notes": ["Through its 4 S, Cu shares corners with 4 Cu (Cu–S–Cu 108°), 4 Zn and 4 Al. Through its 4 S, Zn shares corners with 8 Cu and 4 Al. Through its 4 S, Al shares corners with 8 Cu and 4 Zn.", "The formation energy is relative to fcc Cu, hcp Zn, fcc Al and orthorhombic S₈.", "The magnetic order is undecided, since the lowest states are too close to rank with confidence. Only some starts reach its moments, and DFT often gives such a metal moments that the real one lacks, so this one's may not be real."]}, "run_times": {"relaxation_and_ground_state": ["The learned potential PET-MAD, first guess at the structure, which DFT may not use (8 atoms): 17 s on 4 vCPUs (AMD EPYC).", "r²SCAN single point, 13 runs: from 8 s (8 atoms, 245 k-points, light settings) to 35 s (16 atoms, 128 k-points, spin-polarised, light settings) on 4 vCPUs, summing to 4.7 min.", "r²SCAN single point, 4 runs (16 atoms, spin-polarised): from 11 s (128 k-points, light settings) to 17 s (300 k-points) on 16 vCPUs (AMD EPYC), summing to 53 s.", "r²SCAN relaxation, 3 runs (spin-polarised, 4 steps): from 11 s (8 atoms, 245 k-points) to 32 s (16 atoms, 300 k-points) on 16 vCPUs (AMD EPYC), summing to 57 s.", "r²SCAN single point with band energies (16 atoms, 300 k-points, bands at 102 k-points, spin-polarised): 39 s on 16 vCPUs (AMD EPYC).", "Together these used 59 vCPU-minutes."]}}